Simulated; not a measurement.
{"formula": "Sr2ZnRhO6", "space_group": "I4/m", "property": "refractive index and optical absorption", "method": {"name": "r²SCAN by independent particles, moved to HSE06's gap, without excitons, local fields, phonons or spin–orbit coupling", "program": "dft", "known_error": "We have no test on magnets, and in our tests on 54 other crystals with direct gaps over 1.2 eV, it missed the refractive index measured below the gap by 3% on average."}, "notes": ["The onsets share the error of HSE06's gap. In our one test on a magnet of a 4d or 5d metal HSE06's gap was about 2 eV wider than the measured one, and in 44 magnetic insulators of 3d metals it missed by 0.7 eV on average.", "The remaining notes are on the crystal's structure and ground state.", "r²SCAN can choose the wrong magnetic order, or give one to a crystal that really has none."], "caution": "Some of these results are doubtful; see the notes after them.", "structure": {"cell": {"a": 5.521, "c": 8.014}, "sites": [["Sr", "4d", 0, 0.5, 0.25], ["Zn", "2a", 0, 0, 0], ["Rh", "2b", 0, 0, 0.5], ["O", "4e", 0, 0, 0.2591], ["O", "8h", 0.2153, 0.2998, 0]], "relaxed_in": "r²SCAN", "starting_structure": "a calculated one from the Open Quantum Materials Database"}, "values": {"refractive_index_at_long_wavelengths": 3.07, "electronic_permittivity": 9.42, "refractive_index_at_589_nm": 1.93, "refractive_index_at_589_nm_by_polarisation": {"across c": 1.91, "along c": 2.0}, "birefringence_at_long_wavelengths": 0.048, "birefringence_at_589_nm": 0.091, "abbe_number": null, "onset_of_direct_absorption_at_1_per_μm_eV": 1.46, "onset_above_band_gap_eV": 0.18, "onset_of_direct_absorption_at_10_per_μm_eV": 1.54, "direct_absorption_at_589_nm_per_μm": 45, "efficiency_of_an_ideal_solar_cell_0.5_μm_thick_by_direct_absorption_percent": 28.7}, "ground_state": {"method": "r²SCAN", "program": "dft", "energy_above_hull_meV_per_atom": 0, "magnetic_order": "antiferromagnetic"}, "notes_on_the_results": {"notes": ["Every transition is moved up by 0.71 eV, which makes the least direct gap 1.27 eV, as in HSE06. That is also its band gap.", "The transition across r²SCAN's least direct gap is forbidden or nearly so: its Kane energy 2|p|²/m is under 0.01 eV. The first transition at that point whose mean Kane energy is 1 eV or more lies 0.58 eV higher.", "Some polarisation reaches 1 per μm at 1.43 eV, and at 1.52 eV all of them do, a spread of 0.09 eV. By axis, it is first reached at 1.43 eV across c and 1.52 eV along c.", "Up to 8 eV, the mean ε₂, smoothed by 0.1 eV, has peaks of 19 at 1.9 eV, 8.2 at 4.3 eV and 8.0 at 4.8 eV.", "Light of 589 nm lies above the direct gap, so the index there is the real part of a complex one, which we haven't tested and which can change fast with the wavelength. The mean index doesn't rise from 656 nm to 486, where it is 3.57 and 2.22, so it has no Abbe number.", "Sunlight (AM1.5G) offers 36.6 mA/cm² above the band gap of 1.27 eV, of which a film 500 nm thick on a mirror, with no reflection at its front, absorbs 32.0. With only the radiative loss of a perfect absorber with that gap, a film's efficiency would be 28.7%. That is as uncertain as the absorption near the edge.", "The shift exceeds the gap that it corrects, so the strength of the absorption near the edge is uncertain. Where that absorption is strong, the index is uncertain too, even at long wavelengths. In a magnet one shift for all transitions is crude, and those within an ion's own shell, which colour many such crystals, are missing.", "HSE06 can hold up moments and open a false gap in a compound of a 4d or 5d metal that is really a metal, as many ruthenates and molybdates are.", "The remaining notes are on the crystal's structure and ground state.", "Without a U, the gap in r²SCAN of a compound with moments on an open d shell can be several times too narrow.", "The ground state leaves out spin–orbit coupling, which is strong on Rh, and can change or remove the moments, and with them the order and any gap."]}, "run_times": {"this_property": ["HSE06 single point with band energies (20 atoms, 32 k-points, bands at 1 k-point, spin-polarised): 29 s on 16 vCPUs (AMD EPYC).", "r²SCAN single point with independent-particle optics (20 atoms, 150 k-points, 75-point k-mesh for the optics, 171 bands, k·p interpolation between the k-points, spin-polarised): 49 s on 16 vCPUs (AMD EPYC).", "r²SCAN single point with independent-particle optics (20 atoms, 150 k-points, 1 k-point for the optics, 56 empty bands, spin-polarised): 24 s on 16 vCPUs (AMD EPYC).", "Together these used 27 vCPU-minutes."]}}